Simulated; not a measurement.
{"formula": "NH4V(NH3)O(PO4)", "space_group": "P2_1", "property": "infrared spectrum", "method": {"name": "r²SCAN+U+rVV10 (U = 1 eV on V), from the harmonic vibrations at Γ and the Born charges, with those charges from Berry phases, and with the electronic permittivity in HSE06", "program": "dft", "known_error": "In our tests of r²SCAN on 200 measured infrared and Raman lines of 41 crystals, half of the frequencies were within 1.6% and nine in ten within 7%, soft ones worst, but no intensity was compared with a measurement; none of those tests was on a magnet."}, "notes": ["In our tests HSE06's electronic permittivity was 5% below the measured one in MnO, and 7 to 25% below PBEsol+U's in four oxides.", "By symmetry, the optical modes are 47A + 46B, seen in both Raman and infrared spectra.", "Only a few kinds of bond are examined in naming a mode's motion, so it may also stretch others.", "The lines are at their harmonic, transverse frequencies. Stability away from Γ wasn't calculated. Intensities are areas, averaged over directions and for a mole of the formula as it's written. A relative one has the largest as 100. Brackets give the direction of the field that is absorbed. Only the main shares of the kinetic energy are given.", "Harmonic stretches of bonds to H lie several per cent above the real ones.", "The remaining notes are on the crystal's structure and ground state.", "r²SCAN+U+rVV10 can choose the wrong magnetic order, or give one to a crystal that really has none.", "A U can give moments to a compound with one d electron that really has none, as it does the metal SrVO₃, and VO₂, whose ions really pair."], "caution": "Some of these results are doubtful; see the notes after them.", "structure": {"cell": {"a": 6.727, "b": 4.869, "c": 8.317, "beta": 90.19}, "sites": [["V", "2a", 0.1472, 0, 0.3364], ["P", "2a", 0.1293, 0.0453, 0.7242], ["O", "2a", 0.0323, 0.7182, 0.1894], ["O", "2a", 0.0782, 0.7394, 0.7258], ["O", "2a", 0.1214, 0.1679, 0.5499], ["O", "2a", 0.3282, 0.1426, 0.245], ["O", "2a", 0.3334, 0.0849, 0.7991], ["N", "2a", 0.3333, 0.5652, 0.9837], ["N", "2a", 0.3351, 0.6898, 0.4396], ["H", "2a", 0.2052, 0.5927, 0.0502], ["H", "2a", 0.2608, 0.5191, 0.4774], ["H", "2a", 0.3479, 0.7272, 0.9057], ["H", "2a", 0.3243, 0.3865, 0.9163], ["H", "2a", 0.437, 0.6328, 0.3546], ["H", "2a", 0.4134, 0.7566, 0.5371], ["H", "2a", 0.4522, 0.5568, 0.0611]], "relaxed_in": "r²SCAN+U+rVV10 (U = 1 eV on V)", "starting_structure": "a measured one from the Crystallography Open Database"}, "values": {"infrared_active_lines": 93, "strongest_line_cm-1": 3181, "its_intensity_km_per_mol": 1349, "total_intensity_km_per_mol": 12398, "highest_polar_longitudinal_frequency_cm-1": 3502, "lines": [{"frequency_cm-1": 75, "symmetry": "A (∥ b)", "relative_intensity": 0, "raman_active": true, "kinetic_energy": "O 61%, V 17%"}, {"frequency_cm-1": 89, "symmetry": "B (⊥ b)", "relative_intensity": 0, "raman_active": true, "kinetic_energy": "O 51%, V 33%"}, {"frequency_cm-1": 106, "symmetry": "A (∥ b)", "relative_intensity": 0, "raman_active": true, "kinetic_energy": "O 51%, V 40%"}, {"frequency_cm-1": 119, "symmetry": "B (⊥ b)", "relative_intensity": 0, "raman_active": true, "kinetic_energy": "O 75%"}, {"frequency_cm-1": 133, "symmetry": "A (∥ b)", "relative_intensity": 0, "raman_active": true, "kinetic_energy": "O 68%, N 20%"}, {"frequency_cm-1": 154, "symmetry": "B (⊥ b)", "relative_intensity": 1, "raman_active": true, "kinetic_energy": "O 81%"}, {"frequency_cm-1": 158, "symmetry": "A (∥ b)", "relative_intensity": 2, "raman_active": true, "kinetic_energy": "N 45%, O 31%"}, {"frequency_cm-1": 165, "symmetry": "A (∥ b)", "relative_intensity": 0, "raman_active": true, "kinetic_energy": "O 55%, N 20%, V 17%"}, {"frequency_cm-1": 186, "symmetry": "B (⊥ b)", "relative_intensity": 0, "raman_active": true, "kinetic_energy": "O 41%, N 36%"}, {"frequency_cm-1": 189, "symmetry": "A (∥ b)", "relative_intensity": 0, "raman_active": true, "kinetic_energy": "O 45%, N 35%"}, {"frequency_cm-1": 198, "symmetry": "B (⊥ b)", "relative_intensity": 2, "raman_active": true, "kinetic_energy": "N 62%, H 19%", "motion": "shifts NH₄ groups"}, {"frequency_cm-1": 198, "symmetry": "A (∥ b)", "relative_intensity": 0, "raman_active": true, "kinetic_energy": "N 59%, O 21%, H 18%", "motion": "shifts NH₄ groups"}, {"frequency_cm-1": 209, "symmetry": "B (⊥ b)", "relative_intensity": 2, "raman_active": true, "kinetic_energy": "O 64%, N 24%"}, {"frequency_cm-1": 219, "symmetry": "A (∥ b)", "relative_intensity": 0, "raman_active": true, "kinetic_energy": "O 56%, N 19%"}, {"frequency_cm-1": 231, "symmetry": "B (⊥ b)", "relative_intensity": 1, "raman_active": true, "kinetic_energy": "O 57%, N 26%"}, {"frequency_cm-1": 236, "symmetry": "A (∥ b)", "relative_intensity": 2, "raman_active": true, "kinetic_energy": "O 43%, N 34%"}, {"frequency_cm-1": 245, "symmetry": "B (⊥ b)", "relative_intensity": 2, "raman_active": true, "kinetic_energy": "N 50%, H 20%, O 18%"}, {"frequency_cm-1": 248, "symmetry": "A (∥ b)", "relative_intensity": 6, "raman_active": true, "kinetic_energy": "N 45%, O 29%"}, {"frequency_cm-1": 253, "symmetry": "B (⊥ b)", "relative_intensity": 8, "raman_active": true, "kinetic_energy": "N 48%, O 34%, H 15%"}, {"frequency_cm-1": 264, "symmetry": "A (∥ b)", "relative_intensity": 0, "raman_active": true, "kinetic_energy": "N 59%, O 19%, H 18%", "motion": "shifts NH₄ groups"}, {"frequency_cm-1": 267, "symmetry": "B (⊥ b)", "relative_intensity": 8, "raman_active": true, "kinetic_energy": "O 41%, V 24%, N 19%"}, {"frequency_cm-1": 278, "symmetry": "B (⊥ b)", "relative_intensity": 8, "raman_active": true, "kinetic_energy": "N 39%, O 36%, H 16%"}, {"frequency_cm-1": 282, "symmetry": "A (∥ b)", "relative_intensity": 3, "raman_active": true, "kinetic_energy": "O 66%, N 16%"}, {"frequency_cm-1": 287, "symmetry": "B (⊥ b)", "relative_intensity": 0, "raman_active": true, "kinetic_energy": "H 50%, O 30%, N 15%"}, {"frequency_cm-1": 290, "symmetry": "A (∥ b)", "relative_intensity": 3, "raman_active": true, "kinetic_energy": "H 66%, O 19%", "motion": "turns NH₃ groups"}, {"frequency_cm-1": 302, "symmetry": "B (⊥ b)", "relative_intensity": 1, "raman_active": true, "kinetic_energy": "H 41%, O 34%, N 21%"}, {"frequency_cm-1": 317, "symmetry": "A (∥ b)", "relative_intensity": 7, "raman_active": true, "kinetic_energy": "O 41%, H 25%, V 20%"}, {"frequency_cm-1": 333, "symmetry": "B (⊥ b)", "relative_intensity": 2, "raman_active": true, "kinetic_energy": "O 46%, V 23%, H 15%"}, {"frequency_cm-1": 350, "symmetry": "A (∥ b)", "relative_intensity": 4, "raman_active": true, "kinetic_energy": "V 49%, O 31%"}, {"frequency_cm-1": 367, "symmetry": "A (∥ b)", "relative_intensity": 0, "raman_active": true, "kinetic_energy": "O 65%, V 15%"}, {"frequency_cm-1": 377, "symmetry": "B (⊥ b)", "relative_intensity": 7, "raman_active": true, "kinetic_energy": "O 57%, H 19%"}, {"frequency_cm-1": 383, "symmetry": "B (⊥ b)", "relative_intensity": 0, "raman_active": true, "kinetic_energy": "H 79%", "motion": "turns NH₄ groups"}, {"frequency_cm-1": 387, "symmetry": "A (∥ b)", "relative_intensity": 0, "raman_active": true, "kinetic_energy": "H 74%, O 16%", "motion": "turns NH₄ groups"}, {"frequency_cm-1": 410, "symmetry": "A (∥ b)", "relative_intensity": 0, "raman_active": true, "kinetic_energy": "O 65%, H 20%"}, {"frequency_cm-1": 422, "symmetry": "B (⊥ b)", "relative_intensity": 0, "raman_active": true, "kinetic_energy": "H 92%", "motion": "turns NH₄ groups"}, {"frequency_cm-1": 428, "symmetry": "A (∥ b)", "relative_intensity": 2, "raman_active": true, "kinetic_energy": "N 47%, O 18%, H 17%", "motion": "shifts NH₃ groups"}, {"frequency_cm-1": 429, "symmetry": "B (⊥ b)", "relative_intensity": 0, "raman_active": true, "kinetic_energy": "N 36%, O 27%, V 24%"}, {"frequency_cm-1": 445, "symmetry": "A (∥ b)", "relative_intensity": 0, "raman_active": true, "kinetic_energy": "H 81%", "motion": "turns NH₄ groups"}, {"frequency_cm-1": 449, "symmetry": "B (⊥ b)", "relative_intensity": 7, "raman_active": true, "kinetic_energy": "V 32%, O 28%, N 16%"}, {"frequency_cm-1": 478, "symmetry": "A (∥ b)", "relative_intensity": 12, "raman_active": true, "kinetic_energy": "O 70%, V 15%"}, {"frequency_cm-1": 482, "symmetry": "B (⊥ b)", "relative_intensity": 2, "raman_active": true, "kinetic_energy": "O 69%, H 21%"}, {"frequency_cm-1": 499, "symmetry": "B (⊥ b)", "relative_intensity": 3, "raman_active": true, "kinetic_energy": "H 64%, O 29%", "motion": "turns NH₄ groups"}, {"frequency_cm-1": 524, "symmetry": "A (∥ b)", "relative_intensity": 3, "raman_active": true, "kinetic_energy": "O 76%, P 19%"}, {"frequency_cm-1": 542, "symmetry": "B (⊥ b)", "relative_intensity": 6, "raman_active": true, "kinetic_energy": "O 76%, P 18%"}, {"frequency_cm-1": 565, "symmetry": "A (∥ b)", "relative_intensity": 2, "raman_active": true, "kinetic_energy": "O 54%, H 25%, P 18%"}, {"frequency_cm-1": 577, "symmetry": "B (⊥ b)", "relative_intensity": 14, "raman_active": true, "kinetic_energy": "O 72%, P 19%"}, {"frequency_cm-1": 605, "symmetry": "A (∥ b)", "relative_intensity": 0, "raman_active": true, "kinetic_energy": "H 72%, O 22%", "motion": "turns NH₄ groups"}, {"frequency_cm-1": 650, "symmetry": "B (⊥ b)", "relative_intensity": 8, "raman_active": true, "kinetic_energy": "O 62%, P 28%"}, {"frequency_cm-1": 663, "symmetry": "A (∥ b)", "relative_intensity": 11, "raman_active": true, "kinetic_energy": "O 63%, P 19%"}, {"frequency_cm-1": 682, "symmetry": "A (∥ b)", "relative_intensity": 9, "raman_active": true, "kinetic_energy": "H 73%", "motion": "turns NH₃ groups"}, {"frequency_cm-1": 699, "symmetry": "B (⊥ b)", "relative_intensity": 2, "raman_active": true, "kinetic_energy": "H 79%", "motion": "turns NH₃ groups"}, {"frequency_cm-1": 767, "symmetry": "B (⊥ b)", "relative_intensity": 2, "raman_active": true, "kinetic_energy": "H 88%", "motion": "turns NH₃ groups"}, {"frequency_cm-1": 790, "symmetry": "A (∥ b)", "relative_intensity": 1, "raman_active": true, "kinetic_energy": "H 87%", "motion": "turns NH₃ groups"}, {"frequency_cm-1": 940, "symmetry": "A (∥ b)", "relative_intensity": 1, "raman_active": true, "kinetic_energy": "O 65%, P 33%", "motion": "stretches P–O"}, {"frequency_cm-1": 960, "symmetry": "B (⊥ b)", "relative_intensity": 21, "raman_active": true, "kinetic_energy": "O 92%", "motion": "stretches P–O"}, {"frequency_cm-1": 967, "symmetry": "A (∥ b)", "relative_intensity": 3, "raman_active": true, "kinetic_energy": "O 88%", "motion": "stretches P–O"}, {"frequency_cm-1": 970, "symmetry": "B (⊥ b)", "relative_intensity": 60, "raman_active": true, "kinetic_energy": "O 64%, P 33%", "motion": "stretches P–O"}, {"frequency_cm-1": 1007, "symmetry": "B (⊥ b)", "relative_intensity": 33, "raman_active": true, "kinetic_energy": "O 73%, V 21%", "motion": "stretches V–O"}, {"frequency_cm-1": 1015, "symmetry": "A (∥ b)", "relative_intensity": 5, "raman_active": true, "kinetic_energy": "O 70%, V 21%", "motion": "stretches V–O"}, {"frequency_cm-1": 1031, "symmetry": "A (∥ b)", "relative_intensity": 68, "raman_active": true, "kinetic_energy": "O 66%, P 34%", "motion": "stretches P–O"}, {"frequency_cm-1": 1049, "symmetry": "B (⊥ b)", "relative_intensity": 8, "raman_active": true, "kinetic_energy": "O 67%, P 32%", "motion": "stretches P–O"}, {"frequency_cm-1": 1088, "symmetry": "B (⊥ b)", "relative_intensity": 65, "raman_active": true, "kinetic_energy": "O 57%, P 41%", "motion": "stretches P–O"}, {"frequency_cm-1": 1115, "symmetry": "A (∥ b)", "relative_intensity": 7, "raman_active": true, "kinetic_energy": "O 58%, P 38%", "motion": "stretches P–O"}, {"frequency_cm-1": 1288, "symmetry": "A (∥ b)", "relative_intensity": 6, "raman_active": true, "kinetic_energy": "H 85%", "motion": "bends NH₃ groups"}, {"frequency_cm-1": 1332, "symmetry": "B (⊥ b)", "relative_intensity": 7, "raman_active": true, "kinetic_energy": "H 86%", "motion": "bends NH₃ groups"}, {"frequency_cm-1": 1439, "symmetry": "A (∥ b)", "relative_intensity": 0, "raman_active": true, "kinetic_energy": "H 87%", "motion": "bends NH₄ groups"}, {"frequency_cm-1": 1467, "symmetry": "B (⊥ b)", "relative_intensity": 11, "raman_active": true, "kinetic_energy": "H 88%", "motion": "bends NH₄ groups"}, {"frequency_cm-1": 1474, "symmetry": "A (∥ b)", "relative_intensity": 13, "raman_active": true, "kinetic_energy": "H 87%", "motion": "bends NH₄ groups"}, {"frequency_cm-1": 1498, "symmetry": "B (⊥ b)", "relative_intensity": 4, "raman_active": true, "kinetic_energy": "H 88%", "motion": "bends NH₄ groups"}, {"frequency_cm-1": 1508, "symmetry": "A (∥ b)", "relative_intensity": 0, "raman_active": true, "kinetic_energy": "H 89%", "motion": "bends NH₄ groups"}, {"frequency_cm-1": 1527, "symmetry": "B (⊥ b)", "relative_intensity": 17, "raman_active": true, "kinetic_energy": "H 88%", "motion": "bends NH₄ groups"}, {"frequency_cm-1": 1627, "symmetry": "A (∥ b)", "relative_intensity": 2, "raman_active": true, "kinetic_energy": "H 95%", "motion": "bends NH₃ groups"}, {"frequency_cm-1": 1630, "symmetry": "B (⊥ b)", "relative_intensity": 0, "raman_active": true, "kinetic_energy": "H 95%", "motion": "bends NH₃ groups"}, {"frequency_cm-1": 1662, "symmetry": "A (∥ b)", "relative_intensity": 0, "raman_active": true, "kinetic_energy": "H 95%", "motion": "bends NH₃ groups"}, {"frequency_cm-1": 1665, "symmetry": "B (⊥ b)", "relative_intensity": 4, "raman_active": true, "kinetic_energy": "H 96%", "motion": "bends NH₃ groups"}, {"frequency_cm-1": 1704, "symmetry": "A (∥ b)", "relative_intensity": 0, "raman_active": true, "kinetic_energy": "H 100%", "motion": "bends NH₄ groups"}, {"frequency_cm-1": 1722, "symmetry": "B (⊥ b)", "relative_intensity": 3, "raman_active": true, "kinetic_energy": "H 100%", "motion": "bends NH₄ groups"}, {"frequency_cm-1": 1768, "symmetry": "A (∥ b)", "relative_intensity": 0, "raman_active": true, "kinetic_energy": "H 100%", "motion": "bends NH₄ groups"}, {"frequency_cm-1": 1788, "symmetry": "B (⊥ b)", "relative_intensity": 0, "raman_active": true, "kinetic_energy": "H 100%", "motion": "bends NH₄ groups"}, {"frequency_cm-1": 3112, "symmetry": "A (∥ b)", "relative_intensity": 74, "raman_active": true, "kinetic_energy": "H 92%", "motion": "stretches N–H antisymmetrically"}, {"frequency_cm-1": 3112, "symmetry": "B (⊥ b)", "relative_intensity": 24, "raman_active": true, "kinetic_energy": "H 94%", "motion": "stretches N–H"}, {"frequency_cm-1": 3181, "symmetry": "B (⊥ b)", "relative_intensity": 100, "raman_active": true, "kinetic_energy": "H 93%", "motion": "stretches N–H"}, {"frequency_cm-1": 3181, "symmetry": "A (∥ b)", "relative_intensity": 5, "raman_active": true, "kinetic_energy": "H 94%", "motion": "stretches N–H"}, {"frequency_cm-1": 3292, "symmetry": "B (⊥ b)", "relative_intensity": 19, "raman_active": true, "kinetic_energy": "H 95%", "motion": "stretches N–H"}, {"frequency_cm-1": 3319, "symmetry": "A (∥ b)", "relative_intensity": 6, "raman_active": true, "kinetic_energy": "H 95%", "motion": "stretches N–H"}, {"frequency_cm-1": 3325, "symmetry": "A (∥ b)", "relative_intensity": 28, "raman_active": true, "kinetic_energy": "H 92%", "motion": "stretches N–H antisymmetrically"}, {"frequency_cm-1": 3333, "symmetry": "B (⊥ b)", "relative_intensity": 25, "raman_active": true, "kinetic_energy": "H 96%", "motion": "stretches N–H"}, {"frequency_cm-1": 3346, "symmetry": "A (∥ b)", "relative_intensity": 5, "raman_active": true, "kinetic_energy": "H 96%", "motion": "stretches N–H"}, {"frequency_cm-1": 3379, "symmetry": "B (⊥ b)", "relative_intensity": 93, "raman_active": true, "kinetic_energy": "H 92%", "motion": "stretches N–H antisymmetrically"}, {"frequency_cm-1": 3444, "symmetry": "A (∥ b)", "relative_intensity": 9, "raman_active": true, "kinetic_energy": "H 92%", "motion": "stretches N–H antisymmetrically"}, {"frequency_cm-1": 3450, "symmetry": "B (⊥ b)", "relative_intensity": 25, "raman_active": true, "kinetic_energy": "H 92%", "motion": "stretches N–H antisymmetrically"}, {"frequency_cm-1": 3499, "symmetry": "A (∥ b)", "relative_intensity": 6, "raman_active": true, "kinetic_energy": "H 92%", "motion": "stretches N–H antisymmetrically"}, {"frequency_cm-1": 3501, "symmetry": "B (⊥ b)", "relative_intensity": 3, "raman_active": true, "kinetic_energy": "H 92%", "motion": "stretches N–H antisymmetrically"}]}, "ground_state": {"method": "r²SCAN+U+rVV10", "program": "dft", "energy_above_hull_meV_per_atom": 0, "magnetic_order": "ferromagnetic", "kind_of_order_is_decided_in_this_method": false}, "notes_on_the_results": {"notes": ["The second strongest line, at 3379 cm⁻¹, is 93% as strong as the strongest, so a small error could make them change places.", "The Born charges, as means over directions and each element's atoms, are 3.12 for V, 3.59 for P, −1.69 for O, −0.81 for N and 0.48 for H. A line's dipole needn't follow from the mean Born charges, since their principal values run from −3.25 to −0.71 for O, from −1.19 to −0.43 for N and from 0.19 to 1.29 for H.", "The remaining notes are on the crystal's structure and ground state.", "The magnetic order is undecided, since the lowest states are too close to rank with confidence."]}, "run_times": {"this_property": ["r²SCAN+U+rVV10 finite-difference Γ-point phonons with their ground state (32 atoms, 60 k-points, spin-polarised): 11 min on 16 vCPUs (AMD EPYC).", "r²SCAN+U+rVV10 single point with Berry-phase polarisation, 97 runs (32 atoms, 120 k-points, spin-polarised): 18 to 71 s each on 16 vCPUs, summing to 59 min.", "HSE06 single point (32 atoms, 18 k-points, spin-polarised): 2.0 min on 16 vCPUs (AMD EPYC).", "HSE06 DFPT permittivity and Born charges with their ground state (32 atoms, 18 k-points, further k-points of its own for the field's response, spin-polarised): 5.9 min on 32 vCPUs (Intel Xeon).", "Together these used 22 vCPU-hours."]}}